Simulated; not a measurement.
{"formula": "CuFe3(PO4)4", "space_group": "Pm", "property": "effective masses", "method": {"name": "r²SCAN+U without spin–orbit coupling or phonons, as the bare bands' conductivity masses, averaged over each edge's carriers at 300 K", "program": "The DFT code and BoltzTraP2 26.3.1"}, "notes": ["A carrier's mass is the harmonic mean over directions.", "The distance to the next band is the least at one k-point, among the states within 0.1 eV of the edge.", "A density-of-states mass is that of one band with both spins which would hold as many carriers.", "The moments are held in their order, which a real crystal may have lost at 300 K. Another order, even of nearly the same energy, can halve or double a heavy mass.", "Values are capped at 50 mₑ. A heavier mass is only rough, and the interpolation's noise can make it far too light.", "These masses can depend strongly on the U, and with the same U two codes differed by a quarter in one of our tests. Real carriers in such a crystal may hop as small polarons, which are left out.", "Coordinates of k are in the reciprocal axes of the conventional cell.", "The remaining notes are on the crystal's structure and ground state.", "r²SCAN binds monovalent Cu in oxides too weakly against divalent Cu and the metal, by about 0.1 eV for each Cu atom in our test against measurement. So it makes Cu₂O unstable against CuO and Cu, though the real one is stable.", "r²SCAN+U can choose the wrong magnetic order, or give one to a crystal that really has none."], "caution": "Some of these results are doubtful; see the notes after them.", "values": {"electron_mass_mₑ": 3.9, "electron_masses_by_direction_mₑ": {"along b": 1.5, "along a": 10, "along c": "over 50"}, "electron_density_of_states_mass_mₑ": 2.9, "effective_density_of_conduction_states_at_300_K_per_cm3": 1.3e+20, "conduction_bottom_at": "zone-boundary point k = (0, 0.5, 0.5)", "distance_to_the_next_conduction_band_of_its_spin_eV": 0.83, "distance_to_the_conduction_bottom_of_the_other_spin_eV": 2.11, "hole_mass_mₑ": 7.5, "hole_masses_by_direction_mₑ": {"along b": 5.0, "along c": 5.3, "along a": "over 50"}, "hole_density_of_states_mass_mₑ": 7.7, "effective_density_of_valence_states_at_300_K_per_cm3": 5.3e+20, "valence_top_at": "zone-boundary point k = (0, 0.5, 0)", "distance_to_the_next_valence_band_of_its_spin_eV": 0.01, "distance_to_the_valence_top_of_the_other_spin_eV": 0.05}, "structure": {"cell": {"a": 4.769, "b": 5.774, "c": 9.792, "beta": 90.45}, "sites": [["Cu", "1a", 0.0083, 0, -0.0003], ["Fe", "1a", 0.4121, 0, 0.4968], ["Fe", "1b", 0.5058, 0.5, 0.9535], ["Fe", "1b", 0.9098, 0.5, 0.4491], ["P", "1a", 0.554, 0, 0.8209], ["P", "1a", 0.856, 0, 0.313], ["P", "1b", 0.0636, 0.5, 0.1323], ["P", "1b", 0.3604, 0.5, 0.6311], ["O", "1a", 0.1689, 0, 0.3392], ["O", "1a", 0.2391, 0, 0.8405], ["O", "1a", 0.6174, 0, 0.6694], ["O", "1a", 0.7854, 0, 0.1622], ["O", "1b", 0.1281, 0.5, 0.2839], ["O", "1b", 0.3007, 0.5, 0.7829], ["O", "1b", 0.6728, 0.5, 0.6066], ["O", "1b", 0.7502, 0.5, 0.109], ["O", "2c", 0.2133, 0.2939, 0.0578], ["O", "2c", 0.2111, 0.2938, 0.5563], ["O", "2c", 0.7059, 0.2055, 0.8961], ["O", "2c", 0.7095, 0.2058, 0.39]], "relaxed_in": "r²SCAN+U (U = 2.5 eV on Fe)", "starting_structure": "a calculated one from the Materials Project"}, "ground_state": {"method": "r²SCAN+U", "program": "dft", "energy_above_hull_meV_per_atom": 30, "magnetic_order": "ferrimagnetic"}, "notes_on_the_results": {"notes": ["Electrons, whose edge lies at the zone-boundary point k = (0, 0.5, 0.5): 1.54 mₑ along b, 10.2 along a and 72 along c, with a harmonic mean of 3.95. Their density-of-states mass, that of one band with both spins which would hold as many carriers as all their valleys do, is 2.94 mₑ. At the edge's own wavevector, the next band of its spin lies 1.00 eV higher. Among the states within 0.1 eV of the edge, that vertical distance falls to about 0.83 eV. The other spin's edge lies about 2.11 eV higher.", "Holes, whose edge lies at the zone-boundary point k = (0, 0.5, 0): 4.96 mₑ along b, 5.34 along c and 96 along a, with a harmonic mean of 7.51. Their density-of-states mass, that of one band with both spins which would hold as many carriers as all their valleys do, is 7.68 mₑ. At the edge's own wavevector, the next band of its spin lies 0.37 eV lower. Among the states within 0.1 eV of the edge, that vertical distance falls to about 0.01 eV. The other spin's edge lies about 0.05 eV lower.", "HSE06 puts the valence top at zone-boundary point k = (0.5, 0, 0), so the holes' masses may differ from these.", "The gap of these bands, 0.57 eV, is well under HSE06's, 1.38, but HSE06 can overstate the gaps of such compounds, so either may be the nearer.", "The real crystal may be a metal, without these band edges.", "The remaining notes are on the crystal's structure and ground state.", "The crystal has moments on Cu, which has no U, and in our tests on such compounds the gap in r²SCAN+U was typically a third of HSE06's."], "on_the_method": {"known_error": "We have no test on magnets or on bands as narrow as its electrons' and holes', whose masses depend strongly on the functional and the U, and whose real carriers often hop as small polarons."}}, "run_times": {"this_property": ["r²SCAN+U single point with band energies, 5 runs (24 atoms, 168 k-points, spin-polarised): from 46 s (bands at 57 k-points) to 2.3 min (bands at 320 k-points) on 16 vCPUs (AMD EPYC), summing to 7.4 min.", "BoltzTraP2, band interpolation and Boltzmann transport (24 atoms, 12 bands, 560 irreducible k-points): 9 s on 4 vCPUs (AMD EPYC).", "Together these used 2.0 vCPU-hours."]}}